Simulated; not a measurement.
{"formula": "PbCu(SO4)(OH)2", "space_group": "P2_1/m", "property": "lattice thermal conductivity", "of": {"temperature_K": 300}, "method": {"name": "the phonons' Boltzmann equation with three-phonon, four-phonon and isotope scattering but none by spins, and wave-like tunnelling between branches, on forces from r²SCAN+rVV10", "program": "The DFT code, phono3py 4.13 and FourPhonon 1.3, with our own scripts for the force constants", "known_error": "In our tests near 300 K, some in PBEsol, crystals that were too anharmonic for this method or had imaginary modes came out at 0.3 to 4 times the measured value."}, "notes": ["The forces are those of the ferromagnetic state that was calculated, at 0 K. Heat that the spins carry is left out, and so is their scattering of phonons. That scattering would lower the lattice's part, above all where the spins are disordered. In our test at 300 K, MnF₂, MnO and MnTe, and NiO and Fe₂O₃ with a U, came out at 0.7 to 1.4 times their measured conductivities, but Cr₂O₃ at 3.4 times.", "Wavevectors q are in the reciprocal axes of the conventional cell.", "The vibrations are calculated without spin–orbit coupling, which can shift them with such heavy atoms.", "The remaining notes are on the crystal's structure and ground state.", "r²SCAN binds monovalent Cu in oxides too weakly against divalent Cu and the metal, by about 0.1 eV for each Cu atom in our test against measurement. So it makes Cu₂O unstable against CuO and Cu, though the real one is stable.", "A non-collinear magnetic order, of which none was calculated, may be lower.", "Without a U, the gap in r²SCAN+rVV10 of a compound with moments on an open d shell can be several times too narrow.", "r²SCAN+rVV10 can choose the wrong magnetic order, or give one to a crystal that really has none."], "caution": "Some of these results are doubtful; see the notes after them.", "structure": {"cell": {"a": 4.628, "b": 5.59, "c": 9.799, "beta": 105.2}, "sites": [["Pb", "2e", 0.0129, 0.25, 0.3434], ["Cu", "2a", 0, 0, 0], ["H", "2e", 0.2464, 0.25, 0.8635], ["H", "2e", 0.6042, 0.25, 0.0555], ["S", "2e", 0.5418, 0.25, 0.6681], ["O", "2e", 0.2191, 0.25, 0.6667], ["O", "2e", 0.2548, 0.25, 0.9639], ["O", "2e", 0.5743, 0.25, 0.5229], ["O", "2e", 0.8268, 0.25, 0.095], ["O", "4f", 0.3179, 0.5325, 0.2534]], "relaxed_in": "r²SCAN+rVV10", "starting_structure": "a measured one from the Crystallography Open Database"}, "values": {"conductivity_W_per_m_K": null}, "ground_state": {"method": "r²SCAN+rVV10", "program": "dft", "energy_above_hull_meV_per_atom": 10, "magnetic_order": "ferromagnetic", "kind_of_order_is_decided_in_this_method": false}, "notes_on_the_results": {"notes": ["The conductivity isn't settled, since the calculation gives its phonons a mean width of 8.3% of their frequencies, which is too wide for the method, whose limit is 8%. That width may be the method's error, since the crystal has stiff bonds, with phonons up to 3578 cm⁻¹, and where such bonds swing, as in a molecular ion, this method can overstate four-phonon scattering. Without four-phonon scattering, whose calculated rates are unsure once they are so high, the mean width would be 4.1%. The fitted force constants give no imaginary phonon.", "Much of the heat would pass by tunnelling between modes, which this method overestimates in a crystal of weakly bound layers, chains or molecules. The solution itself came to 1.29 W/(m K), as a mean over directions. That and the figures below may be far off, and count as no values. In our tests, crystals that were too anharmonic mostly came out at 0.4 to 0.9 times their measured conductivities, but CuI at 4 times. The force constants were fitted to the forces in 70 randomly displaced supercells, with Born charges found by perturbation theory with PBEsol+U, on the crystal as relaxed in that, with a U of 7 eV on Cu.", "By direction, the solution came to 0.97 W/(m K) along a, 2.05 along b and 0.88 along c, and its principal values are 0.83, 0.99 and 2.05. The lowest lies 20° from the normal to a and b. The lowest isn't settled, since much of it is tunnelling between modes, which this method overestimates across weakly bound layers or chains. The middle principal value, 0.99, may be too high, since 34% of it is tunnelling between modes, which this method overestimates across weakly bound chains or molecules.", "The heat capacity is 2.30 MJ/(m³ K). In displacements as large as classical thermal motion's, the cubic forces are 15% of the harmonic ones. The strongest bonds set that figure, which says little of a loosely held atom. Over all the modes, most of which carry little heat, the phonons' widths are on average 8.3% of their frequencies, and would be 4.1% without four-phonon scattering. Four-phonon collisions make 22% of the scattering of those that carry the heat.", "Half of the heat is carried by phonons below 87 cm⁻¹, and nine tenths below 330, in a spectrum that reaches 3578 and whose widest gap runs from 1190 to 3009. Half is carried by free paths of over 3.8 nm, in modes that hold 2.4% of the heat capacity. Half is carried by phonons that are faster than 1.9 km/s, and half by those that live longer than 1.5 ps. These medians follow whichever modes still carry the heat, so more scattering can raise them.", "By frequency, in steps of 50 cm⁻¹ from zero, the shares of the heat are 38, 18, 6, 12, 11, 4, 2, 3 and 1%, with 4% above 450. By branch, counted from the lowest at each wavevector, the first 6 carry 9, 16, 11, 3, 3 and 3%, and the other 60 together 55%.", "These are the 8 modes with the largest shares of the heat on this mesh of 315 wavevectors, each with its number of equivalent wavevectors, its frequency, speed and lifetime, and their joint share: branch 3 at q = (0, 0, 1/5), ×2, 27 cm⁻¹, 3.6 km/s, 14 ps, 3.3%; branch 3 at q = (1/9, 0, −1/9), ×2, 32 cm⁻¹, 3.3 km/s, 11 ps, 2.7%; branch 2 at q = (0, 1/7, 0), ×2, 17 cm⁻¹, 2.0 km/s, 24 ps, 2.4%; branch 1 at q = (0, 0, 1/5), ×2, 12 cm⁻¹, 1.8 km/s, 36 ps, 2.1%; branch 2 at q = (1/9, 0, −1/9), ×2, 15 cm⁻¹, 1.9 km/s, 21 ps, 1.6%; branch 2 at q = (1/9, 1/7, −1/9), ×4, 28 cm⁻¹, 1.9 km/s, 11 ps, 1.5%; branch 2 at q = (0, 0, 1/5), ×2, 13 cm⁻¹, 1.9 km/s, 23 ps, 1.4%; branch 1 at q = (1/9, 1/7, −1/9), ×4, 22 cm⁻¹, 1.8 km/s, 11 ps, 1.3%. The modes nearest Γ also stand for the longer waves that the mesh misses, so their shares, and those of the lowest frequencies, depend on the mesh. The four-phonon rates are sampled at random, so the lifetime and share of a mode that is scattered mostly that way can be far off.", "It would be 29% higher without four-phonon scattering, 1% higher with one isotope of each element, and 1% lower by relaxation times, which treat every collision as resisting the flow. Tunnelling between modes gives 28% of it, or 0.36 W/(m K), which is left out of the shares of the heat above. Our own correction for the longest sound waves, which phono3py's mesh samples poorly, gives 7% of the conductivity. In grains of 100 nm, whose walls scatter every phonon, it is 1.20 W/(m K), or 93% as much. That includes 0.36 W/(m K) of tunnelling, which was calculated again with the walls' scattering added to the modes' widths. Of the heat in those grains, tunnelling aside, half is carried below 92 cm⁻¹ and nine tenths below 336, and the lowest three branches carry 31%. Tunnelling isn't calculated again for the mean values without four-phonon scattering and with one isotope of each element, but is held at 0.36 W/(m K).", "By the fitted force constants, the lowest optical mode at Γ is 43 cm⁻¹, moving the atoms mostly along b, with 86% of its kinetic energy on Pb; and the lowest mode of the waves that double the cell, at q = (1/2, 0, 0), is 24 cm⁻¹, moving the atoms mostly along b, with 85% of its kinetic energy on Pb. Under 40 cm⁻¹ the fit can be off by tens of cm⁻¹, and can hide a weak instability. A mode can be low because its atoms are heavy, so these shares needn't show which atom is held most loosely.", "At 300 K its phonons are strongly damped. Heat then also shifts their frequencies, which is left out, and can change the value by a third or more. The widths and the four-phonon share may be too high, and the conductivity too low, since the crystal has stiff bonds, with phonons up to 3578 cm⁻¹, and where such bonds swing, as in a molecular ion, this method can overstate four-phonon scattering. Hydrogen's zero-point motion is large, and its effect on the force constants is left out. In our test, r²SCAN gave LiH 1.5 times its measured conductivity, and NaH 3 times a pressed pellet's.", "A separate calculation of its harmonic spectrum, by frozen waves, found no imaginary mode at its own wavevectors.", "The remaining notes are on the crystal's structure and ground state.", "The magnetic order is undecided, since the lowest states are too close to rank with confidence.", "The gap depends on the order: in r²SCAN+rVV10 and on the same k-points, another state, with opposed spins and no net moment, has a gap that is 0.50 eV wider."]}, "run_times": {"this_property": ["Drawing of randomly displaced supercells: 2 s on 4 vCPUs (Intel Xeon).", "r²SCAN+rVV10 single point, 74 runs (spin-polarised): from 12 s (66 atoms, 8 k-points) to 57 s (110 atoms, 12 k-points) on 16 vCPUs (AMD EPYC), summing to 40 min.", "PBEsol+U single point, 4 runs (22 atoms, spin-polarised): from 10 s (24 k-points, light settings) to 18 s (40 k-points) on 4 vCPUs (AMD EPYC), summing to 52 s.", "PBEsol+U search for the lowest filling of the orbitals, 2 runs (22 atoms, 18 k-points, spin-polarised, light settings): 14 to 35 s each on 4 vCPUs (AMD EPYC).", "PBEsol+U relaxation, 2 runs (22 atoms, spin-polarised): 16 s (168 k-points, 2 steps) and 19 s (40 k-points, 9 steps) on 16 vCPUs (AMD EPYC).", "PBEsol+U single point with band energies, 3 runs (22 atoms, 168 k-points, spin-polarised): from 16 s (bands at 27 k-points) to 26 s (bands at 92 k-points) on 16 vCPUs (AMD EPYC), summing to 60 s.", "PBEsol+U DFPT permittivity and Born charges with their ground state (22 atoms, 75 k-points, further k-points of its own for the field's response, spin-polarised): 57 s on 16 vCPUs (AMD EPYC).", "phono3py and FourPhonon, phonon Boltzmann transport with three-phonon scattering and randomly sampled four-phonon processes, after a fit of force constants to given forces (22 atoms, 315 three-phonon q-points): 10 min on 16 vCPUs (AMD EPYC).", "Together these used 14 vCPU-hours."]}}